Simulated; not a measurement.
{"formula": "NiNb2O6", "space_group": "Pbcn", "property": "vacancy", "of": {"defect": "Nb vacancy", "charge": 0}, "method": {"name": "r²SCAN+U (U = 2.4 eV on Ni) supercell, relaxed in a fixed cell", "program": "dft"}, "notes": ["It is in a ferromagnetic supercell of 144 atoms that repeats every 11.4 Å.", "In the compound the chemical potential of Nb is at most its element's, and wherever it is lower, the vacancy costs less by as much.", "Only the neutral defect was calculated, though in a crystal with a gap a charged one may cost less.", "The remaining notes are on the crystal's structure and ground state.", "In our tests on oxides of divalent Mn or Ni, the gap in r²SCAN with a U was mostly too narrow, by up to 1.8 eV.", "r²SCAN+U can choose the wrong magnetic order, or give one to a crystal that really has none."], "caution": "The crystal's structure or ground state is in some doubt; see the notes after the results.", "structure": {"cell": {"a": 14.085, "b": 5.701, "c": 5.021}, "sites": [["Ni", "4c", 0, 0.1546, 0.25], ["Nb", "8d", 0.1589, 0.3173, 0.7456], ["O", "8d", 0.0787, 0.1155, 0.9109], ["O", "8d", 0.0945, 0.3929, 0.4214], ["O", "8d", 0.2442, 0.3763, 0.0751]], "relaxed_in": "r²SCAN+U (U = 2.4 eV on Ni)", "starting_structure": "a measured one from the Crystallography Open Database"}, "values": {"formation_energy_with_its_atom_put_in_its_element_eV": 14.12, "element_as": "bcc Nb (space group Im-3m)", "change_of_net_moment_muB": -3.0}, "ground_state": {"method": "r²SCAN+U", "program": "dft", "energy_above_hull_meV_per_atom": 0, "magnetic_order": "ferromagnetic", "kind_of_order_is_decided_in_this_method": false}, "notes_on_the_results": {"notes": ["Relaxing moves the nearest atoms: 5 O by between 1.13 Å inwards and 0.32 Å outwards. That counts only the distance from the site, and the whole move is up to 1.74 Å. The distances that shorten by 0.4 Å or more, to under 3.6 Å, are 1 O–O from 2.93 to 1.21 Å, 1 Nb–O from 4.55 to 3.45 Å, 1 Ni–O from 3.77 to 2.92 Å, 1 Ni–O from 4.57 to 3.14 Å, 1 O–O from 3.90 to 2.83 Å, 1 O–O from 4.24 to 3.39 Å and 2 more, which may include new bonds.", "The crystal's gap in r²SCAN+U is 3.16 eV, and the vacancy leaves 1.0 empty states in it, about 0.7 eV above the valence band, and 2.0 empty states in it, about 1.7 eV above the valence band, and 1.0 empty states in it, about 2.5 eV above the valence band. Further empty levels lie down to about 0.3 eV under the conduction band.", "If Nb's charge in the crystal is +5, as was assumed, its vacancy leaves five holes. A U can hold them on single atoms, so relaxations were started with them on chosen atoms, and with none chosen. In the lowest, they go partly to 1 Ni at 3.8 Å from the empty site. The moment within that atom's sphere is 1.1 μB, against 1.7 in the crystal. Of the three starts, one ended in that state. The start on 3 Ni at 3.5 Å, 1 Ni at 3.8 Å and 1 Ni at 4.8 Å ended with them partly on 1 Ni at 3.8 Å, 0.23 eV higher, and with a net moment of 33.0 μB in the cell against the lowest's 29.0. The start on 2 Ni at 3.5 Å, 1 Ni at 3.8 Å, 1 Ni at 4.8 Å and 1 Ni at 5.7 Å ended with them partly on 1 Ni at 3.8 Å, 1.01 eV higher, and with a net moment of 31.0 μB in the cell against the lowest's 29.0. No start put a lone hole on a single anion. Other placements may be lower.", "A learned potential (PET-OMat) gave DFT its first guess. It also pushed the atoms around this vacancy to look for other minima, and found 11 low ones, of which DFT took the six lowest. One of those led DFT to the form that counts. Such a search can miss a still lower one. Three further starting structures for DFT had a new bond or two between the vacancy's anions. Those gave no clearly lower form. Also relaxed: the same site from another pushed guess, 0.16 eV higher (its largest move is O's 1.87 Å and its shortest new contact is O–O at 1.21 Å); the same site from another pushed guess, 0.24 eV higher (its largest move is O's 1.67 Å and its shortest new contact is O–O at 1.33 Å); the same site from another pushed guess, 0.54 eV higher (its largest move is O's 1.90 Å and its shortest new contact is O–O at 1.28 Å); the same site from another pushed guess, 0.59 eV higher; the same site from another pushed guess, 0.65 eV higher; the same site from a starting structure with bonded anions, 2.11 eV higher; the same site from a starting structure with bonded anions, 2.35 eV higher; the same site from a starting structure with bonded anions, 3.52 eV higher.", "The remaining notes are on the crystal's structure and ground state.", "The magnetic order is undecided, since the lowest states are too close to rank with confidence.", "The gap depends on the order: in r²SCAN+U and on the same k-points, another state, with opposed spins and no net moment, has a gap that is 0.15 eV wider."]}, "run_times": {"this_property": ["Choice of a supercell: 1 s on 16 vCPUs (AMD EPYC).", "The learned potential PET-OMat, relaxations of a supercell with a vacancy (143 atoms, 1 defect position): 4.7 min on 16 vCPUs (AMD EPYC).", "r²SCAN+U relaxation in a fixed cell, 31 runs (4 k-points, spin-polarised): from 3.2 min (144 atoms, 6 steps) to 12 min (143 atoms, 13 steps) on 16 vCPUs (AMD EPYC), summing to 3.6 h.", "r²SCAN+U single point (36 atoms, 16 k-points, spin-polarised): 32 s on 4 vCPUs (AMD EPYC).", "r²SCAN+U single point, 2 runs (spin-polarised): 30 s (36 atoms, 64 k-points) and 6.6 min (143 atoms, 16 k-points) on 16 vCPUs (AMD EPYC).", "Together these used 60 vCPU-hours.", "Its runs, timed or not, include those on the perfect crystal, but not any shared ones behind its element's energy."]}}